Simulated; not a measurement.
{"formula": "Zr3BBi", "space_group": "Cmcm", "property": "electric field gradients and quadrupole couplings", "method": {"name": "r²SCAN", "program": "dft", "known_error": "In our tests on 74 crystals, 83 quadrupole couplings of various elements lay typically 10% from the measured ones, and within 25% four times in five, though small ones can be far off."}, "notes": ["The gradients are for atoms at rest. Vzz is the tensor's principal value of largest size. A coupling is the size of eQVzz/h, for the isotope's tabulated quadrupole moment Q (Stone, IAEA, INDC(NDS)-0833, 2021, and for Bi arXiv:2503.19488). A site's number counts its element's sites in the structure's order. The gradients are calculated with harder PAW data than usual, which can change the gradients at elements other than Bi by about a tenth.", "Spin–orbit coupling is left out, which can move the gradients at and beside Bi. In our tests it moved some heavy elements' by next to nothing, and Bi's in Bi₂Se₃ by over half."], "caution": "Some of these results are doubtful; see the notes after them.", "structure": {"cell": {"a": 3.704, "b": 11.691, "c": 9.368}, "sites": [["Zr", "4c", 0, 0.0434, 0.25], ["Zr", "8f", 0, 0.3724, 0.0443], ["B", "4a", 0, 0, 0], ["Bi", "4c", 0, 0.7508, 0.25]], "relaxed_in": "r²SCAN", "starting_structure": "a guess, made by putting other elements into another crystal's structure, and relaxing or resizing it with learned potentials"}, "values": {"sites": {"Zr1": {"Vzz_1e21_V_per_m2": -16.4, "asymmetry": 0.85, "isotope": "91Zr", "quadrupole_coupling_size_MHz": 69.9, "highest_NQR_line_MHz": 18.9}, "Zr2": {"Vzz_1e21_V_per_m2": 6.35, "asymmetry": 0.17, "isotope": "91Zr", "quadrupole_coupling_size_MHz": 27.0, "highest_NQR_line_MHz": 8.06}, "B": {"Vzz_1e21_V_per_m2": 0.26, "asymmetry": 0.2, "isotope": "11B", "quadrupole_coupling_size_MHz": 0.259, "highest_NQR_line_MHz": 0.131}, "Bi": {"Vzz_1e21_V_per_m2": 12.3, "asymmetry": 0.38, "Vzz_axis": "along b", "isotope": "209Bi", "quadrupole_coupling_size_MHz": 126, "highest_NQR_line_MHz": 20.7}}}, "ground_state": {"method": "r²SCAN", "program": "dft", "energy_above_hull_meV_per_atom": 0, "magnetic_order": "none"}, "notes_on_the_results": {"notes": ["By Löwdin's projections, Bi's p orbital along the axis of Vzz holds 1.21 electrons, and the two across it 1.26 each on average. These counts move charge from anions to cations, so they compare only between sites with like neighbours, and to about 0.03 electron. In our tests an imbalance of under 0.2 electron followed the gradient poorly.", "At Zr1, Zr2 and B, a coarser mesh of k-points may change the gradient by up to a quarter, or by 0.04 × 10²¹ V/m² where it is small.", "Where the asymmetry is near 1, Vzz's sign and axis say little."]}, "run_times": {"this_property": ["r²SCAN single point with electric field gradients, 2 runs (10 atoms, 800 eV cutoff): 28 s (960 k-points) and 57 s (2,100 k-points) on 16 vCPUs (AMD EPYC).", "r²SCAN single point (10 atoms, 432 k-points): 26 s on 4 vCPUs (AMD EPYC).", "Together these used 24 vCPU-minutes."]}}